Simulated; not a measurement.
{"formula": "Zr3Au4Ge4", "space_group": "Pm", "property": "Bader charges", "method": {"name": "r²SCAN, with Bader's analysis of the density", "program": "our DFT code", "known_error": "In our tests on over 100 crystals, our DFT code's and VASP's mean charges of an element differed by 0.01 e in the median, and by about 0.3 e at most, in perchlorates, where our DFT code's match a calculation with all the electrons."}, "notes": ["Sites are numbered by element in the order of the structure's list, and are given only where an element's atoms differ by 0.05 e or more.", "A Bader charge is not an oxidation state: in a salt it's usually smaller, and in an alloy it also counts how the atoms share the space.", "Our own script averages the atoms' charges, and gives any maximum of the density on a bond between two like atoms of a non-metal or metalloid to those atoms.", "Electrons between the atoms, as in an electride, count as an atom's unless the density has a maximum there.", "The values leave out spin–orbit coupling."], "structure": {"cell": {"a": 6.666, "b": 4.04, "c": 7.884, "beta": 89.76}, "sites": [["Zr", "1a", 0, 0, 0], ["Zr", "1a", 0.4936, 0, 0.1264], ["Zr", "1b", 0.5619, 0.5, 0.497], ["Au", "1a", 0.3851, 0, 0.7455], ["Au", "1a", 0.8757, 0, 0.3828], ["Au", "1b", 0.1791, 0.5, 0.2615], ["Au", "1b", 0.6753, 0.5, 0.862], ["Ge", "1a", 0.2806, 0, 0.4387], ["Ge", "1a", 0.824, 0, 0.6951], ["Ge", "1b", 0.2693, 0.5, 0.9338], ["Ge", "1b", 0.7753, 0.5, 0.1804]], "relaxed_in": "r²SCAN", "starting_structure": "a calculated one from the Open Quantum Materials Database"}, "values": {"mean_charges_e": {"Zr": 1.6, "Au": -0.82, "Ge": -0.37}, "charges_of_unlike_sites_e": {"Zr1": 1.56, "Zr2": 1.55, "Zr3": 1.68, "Au1": -0.74, "Au2": -0.77, "Au3": -0.88, "Au4": -0.91, "Ge1": -0.27, "Ge2": -0.02, "Ge3": -0.48, "Ge4": -0.72}, "mean_basin_volumes_Å3": {"Zr": 14.7, "Au": 22.6, "Ge": 19.4}}, "ground_state": {"method": "r²SCAN", "program": "our DFT code", "energy_above_hull_meV_per_atom": 75, "magnetic_order": "none"}, "run_times": {"this_property": ["Our DFT code, r²SCAN single point with Bader charges (11 atoms, 420 k-points): 18 s on 16 vCPUs (AMD EPYC)."]}}